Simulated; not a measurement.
{"formula": "Ni3Ge", "space_group": "Pm-3m", "property": "vacancy", "of": {"defect": "Ni vacancy", "charge": 0}, "method": {"name": "r²SCAN supercell, relaxed in a fixed cell", "program": "dft", "known_error": "In 25 pure metals the vacancy's energy was 0.3 eV from the measured one on average and up to 1.1 eV off; no alloy or metallic compound was checked, and of magnetic compounds only two oxides, whose O vacancies were 0.3 and 0.9 eV too high."}, "notes": ["It is in a supercell of 64 atoms that repeats every 10.0 Å.", "In the compound the chemical potential of Ni is at most its element's, and wherever it is lower, the vacancy costs less by as much."], "caution": "The crystal's structure or ground state is in some doubt; see the notes after the results.", "structure": {"cell": {"a": 3.533}, "sites": [["Ni", "3c", 0, 0.5, 0.5], ["Ge", "1a", 0, 0, 0]], "relaxed_in": "r²SCAN", "starting_structure": "a calculated one from the Materials Project"}, "values": {"formation_energy_with_its_atom_put_in_its_element_eV": 1.16, "the_same_with_no_atom_moved_eV": 1.24, "element_as": "ferromagnetic fcc Ni (space group Fm-3m)", "change_of_net_moment_muB": 0.0}, "ground_state": {"method": "r²SCAN", "program": "dft", "energy_above_hull_meV_per_atom": 0, "magnetic_order": "none"}, "notes_on_the_results": {"notes": ["Relaxing moves the nearest atoms: 8 Ni by 0.03 Å inwards on average; 4 Ge by 0.04 Å inwards on average.", "A learned potential (PET-OMat) gave DFT its first guess, and found no other low minimum by pushing the atoms around this vacancy.", "The remaining notes are on the crystal's structure and ground state.", "Learned potentials relaxed some other structures of this formula and put them higher, and DFT didn't calculate them, so one may still be lower."]}, "run_times": {"this_property": ["The learned potential PET-OMat, relaxations of a supercell with a vacancy (63 atoms, 1 defect position): 26 s on 16 vCPUs (AMD EPYC).", "r²SCAN relaxation in a fixed cell, 2 runs (3×3×3 k-mesh, 4 steps): 27 s (64 atoms) and 29 s (63 atoms) on 16 vCPUs (AMD EPYC).", "r²SCAN single point, 4 runs (63 atoms): from 22 s (3×3×3 k-mesh) to 3.0 min (3×3×3 k-mesh, spin-polarised) on 16 vCPUs, summing to 5.6 min.", "r²SCAN single point, 2 runs (4 atoms): 5 s (432 k-points) and 10 s (3,456 k-points) on 4 vCPUs (AMD EPYC).", "Together these used 1.9 vCPU-hours.", "Its runs, timed or not, include those on the perfect crystal, but not any shared ones behind its element's energy."]}}